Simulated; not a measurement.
{"step": "SiCl2I* → SiClI* + Cl*", "face": "Mo₅Si₃(110)", "about": "Part of a network of reactions for the thermal atomic layer deposition of Mo5Si3 on itself. The slab was cut from the crystal at rev-vdW-DF2's lattice (a = 9.661, c = 4.905 Å), and is 6.8 Å thick, with its lowest 39% of atoms held and Si outermost. In rev-vdW-DF2 it had the lowest surface energy of 18 endings of 3 low-index faces that aren't polar, each in its smallest cell, at chemical potentials midway between those of the film's equilibria with its two neighbouring solids. In rev-vdW-DF2's tests of this slab with Cl, CO and an adatom, a finer k-mesh than the energies' moved an energy of adsorption by up to 0.01 eV (0.7%), a wider cell (where the site was the same) by 0.010 eV (0.5%), and more held layers by 0.11 eV (5.8%), where the percentages are of those energies' mean size.", "method": "Plane-wave PAW DFT in our DFT code. rev-vdW-DF2 made the structures and vibrations, from starts that learned potentials proposed, and r²SCAN+rVV10, optB88-vdW and RPBE are single points on those structures. optB88-vdW is close kin to rev-vdW-DF2, so their agreement shows little, and RPBE has no dispersion, so it binds large fragments too weakly. A star marks what is adsorbed. Each fragment is alone in its cell on a clean face, where a film that grows is crowded and rough. Energies are electronic, with no zero-point energy unless they say so. The slab is Mo30Si24, with its lowest 21 atoms held, in a cell of 1.01 nm² by 22.5 Å, with a dipole correction. Its k-mesh is 2×2 shifted for structures and 3×3 for energies, which are extrapolated from a Gaussian smearing of 0.2 eV. Each energy had a search for lower electronic states. rev-vdW-DF2's also tested for a magnet, and the other methods have spin only where it found one. Wavenumbers are with the slab held still, so by the reduced mass the stretch of a bond to one of its atoms is too low, by up to about half where that atom is much the lighter. Reactants and products are each at their lowest found, and apart, from runs that aren't among those timed here. Atoms count as bonded within 1.22 times the sum of their covalent radii plus 0.1 Å, and hollows of different stacking aren't told apart.", "search": "The learned potential PET-MAD began 18 scans and 40 guesses with the bonds half made, and refined the lowest, which it also tried at 24 other places. Another learned potential climbed from 32 copies of the lowest tops. DFT tried 3 of the lowest paths, and a lower one may exist. Moves between sites and conformers are taken to be faster than the step. One calculator jumped between all these structures, which is the likely cause of any warning on its trajectory's energy.", "known_errors": ["Against 15 barriers of small molecules on Ru, Rh, Ir and NiAl, derived from measurements (three are those of functionals that match molecular beams, one of them RPBE), the mean absolute error was 0.41 eV (46% of the mean size) in rev-vdW-DF2, 0.50 (55%) in r²SCAN+rVV10, 0.35 (39%) in optB88-vdW and 0.16 (18%) in RPBE. On average rev-vdW-DF2 put the 7 from the gas 0.56 eV (77%) too low, the 5 splittings on the surface 0.29 eV (31%) too low and the 3 recombinations 0.28 eV (22%) too high. In rev-vdW-DF2, 29 differences between them of over 0.2 eV (0.87 on average) were 58% off, and 86% had the right sign. So rev-vdW-DF2 missed our pass mark (0.2 eV and 25%, with differences under 50% off and 85% right in sign). RPBE met it. Trends between faces are barely tested. No measured case had a halogen, a precursor or a large ligand, or was on Mo or a silicide.", "A random 162 steps were searched again on PET-MAD alone, about three times as hard and from another seed. In rev-vdW-DF2 its top was over 0.1 eV lower (about 14% of a typical barrier) in 24, and that much higher in 11. Only 10 of the lower ones were converged saddles that lead to the products, and those were at most 0.5 eV lower.", "As a test of the program alone, VASP made r²SCAN+rVV10 single points on the same structures for 1099 steps of smaller fragments without spin. Its barriers differed from our DFT code's by a mean 0.004 eV (0.6% of their mean size), and by at most 0.03."], "outcome": "The top is a saddle that was converged on DFT's forces, with a negative curvature along its mode. DFT relaxations from its two sides gave the structures before and after it. Those could stop at 0.05 eV/Å, so either may be a shelf and no true minimum.", "top_above_the_reactants_eV": {"rev-vdW-DF2": 0.14, "r²SCAN+rVV10": 0.17, "optB88-vdW": 0.15, "RPBE": 0.06, "range": "0.11 eV, 85% of their mean size (0.03 eV without RPBE)"}, "reaction_energy_eV": {"rev-vdW-DF2": -0.85, "r²SCAN+rVV10": -1.08, "optB88-vdW": -0.91, "RPBE": -1.27, "range": "0.42 eV, 41% of their mean size (0.23 eV without RPBE)", "signs": "agree"}, "rates": {"about": "By transition-state theory, at kT/h over the highest in free energy of the top and the two sides, with no tunnelling, diffusion or count of equivalent paths. Where two fragments meet, a constant is per site, and is to be multiplied by both coverages. The adsorbate's atoms vibrate harmonically on a rigid slab, with imaginary modes and those under 50 cm⁻¹ raised to that, which understates the entropy of what is loosely bound.", "°C": [200, 300, 400], "forward": {"rev-vdW-DF2_zero_point_change_to_the_top_eV": -0.01, "rev-vdW-DF2_prefactor_over_the_top_at_300_°C_per_s": "4.9e+12", "log10_rate_constant_per_s": {"rev-vdW-DF2": [11.3, 11.6, 11.8], "r²SCAN+rVV10": [11.0, 11.3, 11.5], "optB88-vdW": [11.2, 11.5, 11.7], "RPBE": [12.2, 12.3, 12.3], "range": [1.2, 1.0, 0.8], "range_without_RPBE": [0.3, 0.3, 0.3]}}, "backward": {"rev-vdW-DF2_zero_point_change_to_the_top_eV": -0.02, "rev-vdW-DF2_prefactor_over_the_top_at_300_°C_per_s": "3.3e+12", "log10_rate_constant_per_s": {"rev-vdW-DF2": [2.2, 4.1, 5.3], "r²SCAN+rVV10": [-0.5, 1.8, 3.4], "optB88-vdW": [1.5, 3.4, 4.8], "RPBE": [-1.4, 1.1, 2.8], "range": [3.6, 3.0, 2.5], "range_without_RPBE": [2.7, 2.3, 1.9]}}}, "in_rev-vdW-DF2": {"apart": {"SiCl2I*": "Cl to 2 Mo; Si to 1 Si; I to 2 Mo", "Cl*": "Cl to 2 Mo", "SiClI*": "Si to 2 Mo"}, "along_the_path": {"before": {"eV_against_the_top_on_the_structures_mesh": -0.11, "parting_Cl1–Si2_Å": 2.55, "bonded": "Cl to 2 Mo; Si to 1 Si; I to 2 Mo"}, "top": {"eV_against_the_top_on_the_structures_mesh": 0.0, "parting_Cl1–Si2_Å": 3.05, "bonded": "Cl to 2 Mo; Si to 1 Si; I to 2 Mo"}, "after": {"eV_against_the_top_on_the_structures_mesh": -0.78, "parting_Cl1–Si2_Å": 3.36, "bonded": "Cl to 2 Mo; Si to 3 Mo and 3 Si; I to 2 Mo"}}, "at_the_top": {"bonds_to_the_slab_Å": {"Cl1–Mo(s)": [2.48, 2.5], "Si2–Si(s)": [2.47], "I4–Mo(s)": [2.82, 2.84]}, "own_bonds_Å": {"Si2–Cl3": 2.16, "Si2–I4": 2.98}, "bader_charge_e": -0.76, "bader_charges_e": {"Cl1": -0.55, "Si2": 0.8, "Cl3": -0.72, "I4": -0.29}, "work_function_eV": {"clean": 4.92, "with_it": 5.0}, "d_band_centre_of_the_bonded_atoms_when_clean_eV": -0.32, "largest_move_of_a_slab_atom_Å": 0.2, "wavenumbers_cm-1": "55i 39 56 82 97 109 124 149 179 243 266 381", "structure_Å": "Cl1 0.00 0.00 1.12; Si2 -1.61 2.57 1.44; Cl3 -2.52 1.16 2.81; I4 -4.24 3.96 1.52; Mo(s) 0.61 1.24 -0.93; Mo(s) -1.22 -0.74 -0.93; Si(s) -2.13 1.95 -0.89; Mo(s) -3.02 4.63 -0.93; Mo(s) -4.87 2.64 -0.91"}}, "notes": ["Past the top further bonds part, to give SiCl* + Cl* + I*, so the path doesn't end at the equation's products, and any backward rate follows only from detailed balance."], "run_times": ["a search for a fragment's poses with the learned potential PET-MAD (58 atoms): 438 s on 16 vCPUs (Intel Xeon).", "a search for a step's saddles with the learned potential PET-MAD (58 atoms): 784 s on 16 vCPUs (Intel Xeon).", "rev-vdW-DF2 search for a saddle and its ends in our DFT code, with the learned potential PET-MAD choosing the steps, 2 runs (58 atoms): 279 to 316 s each on 16 vCPUs (AMD EPYC).", "rev-vdW-DF2 relaxation of a slab in our DFT code (54 atoms): 20 s on 16 vCPUs (AMD EPYC).", "rev-vdW-DF2 single point on a slab in our DFT code, with a search for lower electronic states, 3 runs (54 to 58 atoms): 14 to 130 s each on 16 vCPUs (AMD EPYC, Intel Xeon).", "r²SCAN+rVV10 single point on a slab in our DFT code, with a search for lower electronic states, 2 runs (54 to 58 atoms): 67 to 105 s each on 16 vCPUs (AMD EPYC, Intel Xeon).", "optB88-vdW single point on a slab in our DFT code, with a search for lower electronic states, 2 runs (54 to 58 atoms): 19 to 35 s each on 16 vCPUs (AMD EPYC, Intel Xeon).", "RPBE single point on a slab in our DFT code, with a search for lower electronic states, 2 runs (54 to 58 atoms): 16 to 22 s each on 16 vCPUs (AMD EPYC).", "searches for saddles and their ends with a learned potential, and not DFT (58 atoms): 23 s on one shared H100.", "rev-vdW-DF2 force constants of an adsorbate by finite differences in our DFT code (58 atoms): 334 s on 16 vCPUs (AMD EPYC)."]}